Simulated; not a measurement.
{"formula": "VSe2", "space_group": "Fmm2", "property": "orbital make-up of the electronic states", "method": {"name": "r²SCAN+rVV10, with Löwdin's projections of the states", "program": "our DFT code", "known_error": "In our tests on 61 crystals, our DFT code and VASP agreed within 0.05 eV on a centre and 1 point on a share nine times in ten, but another choice of orbitals often changes a share by 10 to 60% of itself, and typically moves a centre by 0.1 eV, or by 0.3 for an early metal's d and 0.7 for a metal's p."}, "notes": ["Our DFT code projects the states on free atoms' orbitals, made orthogonal by Löwdin's method, and our own script averages over energy, so counts and shares are approximate.", "A shell's centre is the mean energy of the middle 80% of its filled states, over all its element's atoms, and its marks are the means around their 10% and 90% points. Its count includes its share of the bonds, so a formally empty shell has one too.", "Energies are from the valence-band top, and states are counted down to −17 eV. A shell may have gaps between its marks, so its centre is a mean and needn't be a level. Weight in a distant band can pull a mark far out, and the centre too.", "The shares of the highest filled and the lowest empty state are means over any states that are degenerate with them. Those within 0.3 eV can differ, since a flatter band nearby can outweigh that state.", "The rest of the states lies in shells that aren't named, such as most elements' outer s, or in no orbital, as between the atoms. Most metals' empty p shells aren't projected on, so their neighbours' counts and shares take in part of that weight.", "These states are calculated without spin–orbit coupling, which would split Se 4p.", "The remaining notes are on the crystal's structure and ground state.", "Without a U, the gap in r²SCAN+rVV10 of a compound with moments on an open d shell can be several times too narrow.", "r²SCAN+rVV10 can choose the wrong magnetic order, or give one to a crystal that really has none."], "values": {"filled_shells": {"V 3d": {"electrons_per_atom": 3.8, "centre_eV": -2.12, "lower_mark_eV": -5.6, "upper_mark_eV": -0.6}, "Se 4p": {"electrons_per_atom": 4.4, "centre_eV": -2.97, "lower_mark_eV": -5.1, "upper_mark_eV": -1.1}}, "shares_within_0.3_eV_of_the_valence_band_top_percent": {"Se 4p": 56, "V 3d": 40, "the rest": 4}, "shares_within_0.3_eV_of_the_conduction_band_bottom_percent": {"V 3d": 83, "Se 4p": 10, "the rest": 6}, "shares_of_the_highest_filled_state_percent": {"V 3d": 65, "Se 4p": 31, "the rest": 5}, "shares_of_the_lowest_empty_state_percent": {"V 3d": 88, "Se 4p": 7, "the rest": 5}}, "structure": {"cell": {"a": 3.343, "b": 12.962, "c": 5.76}, "sites": [["V", "4a", 0, 0, 0], ["Se", "8c", 0, 0.122, 0.3338]], "relaxed_in": "r²SCAN+rVV10", "starting_structure": "a calculated one from the Alexandria database"}, "ground_state": {"method": "r²SCAN+rVV10", "program": "our DFT code", "energy_above_hull_meV_per_atom": 10, "magnetic_order": "antiferromagnetic"}, "run_times": {"this_property": ["Our DFT code, r²SCAN+rVV10 single point with density of states (6 atoms, 300 k-points, 1,805-point k-mesh for the density of states, spin-polarised): 32 s on 16 vCPUs (AMD EPYC)."]}}